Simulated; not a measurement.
{"formula": "Nd2Fe17N3", "space_group": "R-3m", "property": "magnetic ground state among collinear orders", "method": {"name": "r²SCAN", "program": "our DFT code", "known_error": "On metals of V to Ni other than oxides and halides in our tests, it told rightly whether a magnet has a net moment or is an antiferromagnet in 82 of 96, made strong magnets' net moments 14% too large on average, and gave moments to 13 of 22 that have no magnetic order. Its competing phases and elements may have used any of our builds. Put on one zero, their energies agreed within 0.13 meV per atom in nine of ten, but about one magnetic run in fifty ended in another state."}, "notes": ["The moments are spins alone, and a site's is that within a sphere whose radius is about 0.4 of its atom's shortest bond.", "A label such as Fe1 counts that element's sites, in the structure's order.", "The polarisation is averaged over about 0.1 eV.", "Moments that are too large can reverse the polarisation's sign, as they do in iron.", "Nd is calculated as trivalent, with its 4f electrons held in the core, so their moment and levels are left out. Its PAW file is pslibrary's, regenerated with an added f projector that was set by agreement with VASP.", "In our tests r²SCAN made most magnetic metals' net moments too large, a few by over half. A weak moment can be several times too large, and even a large one may not be real.", "r²SCAN puts the magnetic metals Cr, Fe and Co too low in energy beside many of their compounds, so this crystal's energy above the hull may be too high."], "caution": "Some of these results are doubtful; see the notes after them.", "values": {"magnetic_order_without_4f_moments": "ferromagnetic", "kind_of_order_is_decided_in_this_method": true, "net_moment_without_4f_moments_μB_per_formula_unit": 44.8, "magnetisation_without_4f_moments_T": 1.85, "site_moments_without_4f_moments_μB": {"Nd": -0.13, "Fe1": 3.02, "Fe2": 2.86, "Fe3": 2.59, "Fe4": 2.65, "N": 0.05}, "spin_polarisation_at_fermi_level_percent_without_4f_moments": 3, "list_of_orders": [{"order": "parallel spins", "energy_meV_per_magnetic_atom": 0}, {"order": "spins opposed in none of the Fe1–Fe1 pairs at 2.39 Å, none of the Fe2–Fe3 pairs at 2.47 Å, none of the Fe2–Fe4 pairs at 2.50 Å, all of the Fe1–Fe4 pairs at 2.68 Å, none of the Fe3–Fe3 pairs at 3.82 Å and none of the Fe4–Fe4 pairs at 3.87 Å", "energy_meV_per_magnetic_atom": 161}, {"order": "spins opposed in none of the Fe1–Fe1 pairs at 2.39 Å, none of the Fe2–Fe3 pairs at 2.47 Å, all of the Fe2–Fe4 pairs at 2.50 Å, all of the Fe1–Fe4 pairs at 2.68 Å, none of the Fe3–Fe3 pairs at 3.82 Å and none of the Fe4–Fe4 pairs at 3.87 Å", "energy_meV_per_magnetic_atom": 253}, {"order": "spins opposed in all of the Fe1–Fe1 pairs at 2.39 Å, half of the Fe2–Fe3 pairs at 2.47 Å, half of the Fe2–Fe4 pairs at 2.50 Å, none of the Fe1–Fe4 pairs at 2.68 Å, all of the Fe3–Fe3 pairs at 3.82 Å and all of the Fe4–Fe4 pairs at 3.87 Å", "energy_meV_per_magnetic_atom": 295}]}, "structure": {"cell": {"a": 8.801, "c": 12.59}, "sites": [["Nd", "6c", 0, 0, 0.3427], ["Fe", "6c", 0, 0, 0.0948], ["Fe", "9d", 0.5, 0, 0.5], ["Fe", "18f", 0.283, 0, 0], ["Fe", "18h", 0.1611, 0.8389, 0.1797], ["N", "9e", 0.5, 0, 0]], "relaxed_in": "r²SCAN", "starting_structure": "a calculated one from the Materials Project"}, "ground_state": {"method": "r²SCAN", "program": "our DFT code", "energy_above_hull_meV_per_atom": 92}, "notes_on_the_results": {"notes": ["By their coarse meshes of k-points, the list's energies can be several meV off.", "The pairs that N bridges at over 140° are Fe–N–Fe at 3.82 Å (180°) and 3.87 Å (180°).", "This is the lowest state found from 13 collinear starts. The list's distances and energies, per Fe, are from rougher runs with fewer k-points, on the structure relaxed from parallel spins. With the two compared states relaxed and with the full k-points, the best other state lies 156 meV per Fe higher. The list leaves out further states, from +262 up."]}}